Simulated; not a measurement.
{"title": "The resistivity that dilute Cl adds to Mo5Si3", "method": "Plane-wave PAW DFT in our DFT code, at 570 eV with a Fermi–Dirac smearing of 0.1 eV. In a small cell of 64 sites, r²SCAN relaxed each defect from one or more shaken starts with no symmetry, and the lowest end was searched for lower electronic and magnetic states in each functional but LAK, which is run without spin, and only where r²SCAN finds no moment. A moment that gains under 0.01 eV is dropped. That form, and up to two within 0.2 eV of it, were then relaxed with their symmetry held in a large cell of 192 sites at the crystal's own lattice, which chose between them. The resistivity is that of a lone defect in the infinite metal, to all orders in the large cell's self-consistent potential (on 4×4×4 k-points), and is averaged over its equivalent sites and orientations. One at.% is one defect for each 100 of the crystal's atoms. PBEsol, RPBE and LAK take the same structure, scaled to their own volume of the crystal. It's the cold, dilute limit, with no phonons, clusters or Kondo effect, and with no spin–orbit coupling unless that is named.", "our tests": "In our r²SCAN tests on about ten symmetric defects in six good metals, a denser mesh or a smearing of 0.04 eV changed the resistivity by at most 2%, and a cell of half the size by at most 4% (or 5% for one very weak scatterer). On 28 impurities' places, about twice as many fresh starts of the same kinds found nothing lower by more than about 0.01 eV, but other kinds of start often did. The functionals' spread is no bound on the error. Every guest between the sites also had a separate search, which began with it in a host atom's place. That found a lower form for about one in twelve, all in compounds, and their records give that form or tell of it. About half of all the guests between the sites also had a wider search in VASP, which led to a form lower than ours for about 4% of them, so some of the rest probably have one too. Where H, B, C, N, O, F, P, S, Cl or Ar stands for a host atom, it was also searched from farther off that site. That found a lower form or pair at about one site in five, as their records say. Other guests had that search only in a few roomy hosts. About 600 of the searched sites also had a wider search in VASP, which led to a still lower form or pair at about 4% of them, so some of the rest probably have one too.", "lab check": "This method passed its lab check on elemental metals. The main method differed from the measured residual resistivities of 67 solutes and vacancies, in 12 elemental metals, by 30% on average, where our limit for passing is 35%. The 6 vacancies were off by a factor of 1.6 on average (5 too high), and the 12 solutes in cobalt by a factor of 1.6 on average (11 too low). The worst was a magnetic solute, too low by a factor of 4.9 in r²SCAN, but within a quarter in three other functionals. The main method differed from 6 less certain values, among them Ru's only two, by a factor of 2.3 on average. We found no measurement for Rh, Ir or a compound.", "host": {"formula": "Mo5Si3", "structure": "W5Si3 type", "space group": "I4/mcm (140)", "a, b and c in r²SCAN, Å": [9.641, 9.641, 4.896]}, "defects": [{"defect": "Cl between the sites", "the added resistivity in the dilute limit, in µΩ·cm per at.%, as a mean over directions": {"r²SCAN": 63.0, "PBEsol": 61.4, "RPBE": 63.4, "LAK": 74.7}, "the methods' range, as % of their mean": 20, "that resistivity along each axis, in r²SCAN": {"a": 54.5, "c": 80.1}, "that resistivity from the small cell, in r²SCAN": {"relaxed": 62.4}, "the relaxed defect, in r²SCAN": {"nearest atoms' distances from it, Å (and those of their sites in the perfect crystal)": ["1 Si at 2.10 (1.29)", "1 Mo at 2.20 (1.79)", "2 Mo at 2.22 (1.94)"], "largest move of a host atom, Å": 0.81, "swelling of the crystal at a fixed number of sites, Å³, from the stress": 19.7, "Bader charge, e": -1.08}, "search": {"starts": 4, "of which ended in this form": 2, "next lowest ends, in r²SCAN": [{"eV higher, in the small cell": 0.3, "nearest atoms": {"Si": 2, "Mo": 4}, "shortest distance, Å": 2.04}, {"eV higher, in the small cell": 0.65, "nearest atoms": {"Si": 1, "Mo": 4}, "shortest distance, Å": 2.11}]}, "doubts": ["Some of these results are doubtful; see the notes after them."], "notes_on_the_results": {"doubts": ["A host atom has moved 0.81 Å from its site, so the name says only how the defect began, and the method is less reliable for it."]}}, {"defect": "Cl on the Si site 8h", "the added resistivity in the dilute limit, in µΩ·cm per at.%, as a mean over directions": {"r²SCAN": 26.5, "PBEsol": 28.2, "RPBE": 28.3, "LAK": 27.8}, "the methods' range, as % of their mean": 6, "that resistivity along each axis, in r²SCAN": {"a": 24.4, "c": 30.5}, "that resistivity from the small cell, in r²SCAN": {"relaxed": 26.4, "with the host's atoms left on their sites": 23.9}, "the relaxed defect, in r²SCAN": {"nearest atoms' distances from it, Å (and those of their sites in the perfect crystal)": ["2 Mo at 2.43 (2.35)", "2 Mo at 2.45 (2.44)", "1 Mo at 2.49 (2.55)", "2 Mo at 2.78 (2.70)", "1 Si at 2.94 (2.83)", "1 Mo at 3.00 (3.02)"], "largest move of a host atom, Å": 0.13, "distance from the site's middle, Å": 0.56, "swelling of the crystal at a fixed number of sites, Å³, from the stress": 3.1, "Bader charge, e": -0.87}, "search": {"starts": 2, "of which ended in this form": 2}}, {"defect": "Cl on the Si site 4a", "the added resistivity in the dilute limit, in µΩ·cm per at.%, as a mean over directions": {"r²SCAN": 14.2, "PBEsol": 14.5, "RPBE": 15.3, "LAK": 15.7}, "the methods' range, as % of their mean": 10, "that resistivity along each axis, in r²SCAN": {"a": 12.1, "c": 18.5}, "that resistivity from the small cell, in r²SCAN": {"relaxed": 23.2, "with the host's atoms left on their sites": 21.1}, "the relaxed defect, in r²SCAN": {"nearest atoms' distances from it, Å (and those of their sites in the perfect crystal)": ["2 Si at 2.58 (2.45)", "8 Mo at 2.61 (2.59)"], "largest move of a host atom, Å": 0.13, "swelling of the crystal at a fixed number of sites, Å³, from the stress": 2.3, "Bader charge, e": -0.95}, "search": {"starts": 2, "of which ended in this form": 1, "next lowest ends, in r²SCAN": [{"eV higher, in the large cell": 0.0, "nearest atoms": {"Mo": 8, "Si": 2}, "shortest distance, Å": 2.4}]}, "doubts": ["Some of these results are doubtful; see the notes after them."], "notes_on_the_results": {"doubts": ["The small cell's value is 63% higher, so the large one's may not have converged.", "Another form lies within 0.04 eV, and may be the real one."]}}, {"defect": "Cl bound to a vacancy on the Mo site 16k", "the added resistivity in the dilute limit, in µΩ·cm per at.%, as a mean over directions": {"r²SCAN": 48.8, "PBEsol": 48.4, "RPBE": 49.6, "LAK": 48.2}, "the methods' range, as % of their mean": 3, "that resistivity along each axis, in r²SCAN": {"a": 46.1, "c": 54.2}, "that resistivity from the small cell, in r²SCAN": {"relaxed": 47.2, "with the host's atoms left on their sites": 41.7}, "the relaxed defect, in r²SCAN": {"nearest atoms' distances from it, Å (and those of their sites in the perfect crystal)": ["1 Mo at 2.29 (2.17)", "2 Mo at 2.40 (2.41)", "1 Si at 2.61 (2.46)", "1 Si at 2.76 (2.71)", "2 Si at 2.85 (2.59)"], "largest move of a host atom, Å": 0.28, "distance from the site's middle, Å": 0.76, "swelling of the crystal at a fixed number of sites, Å³, from the stress": 7.1, "Bader charge, e": -0.71}, "search": {"starts": 2, "of which ended in this form": 2}}, {"defect": "Cl bound to a vacancy on the Mo site 4b", "the added resistivity in the dilute limit, in µΩ·cm per at.%, as a mean over directions": {"r²SCAN": 59.7, "PBEsol": 55.4, "RPBE": 57.6, "LAK": 66.2}, "the methods' range, as % of their mean": 18, "that resistivity along each axis, in r²SCAN": {"a": 55.0, "c": 69.3}, "that resistivity from the small cell, in r²SCAN": {"relaxed": 54.7, "with the host's atoms left on their sites": 39.6}, "the relaxed defect, in r²SCAN": {"nearest atoms' distances from it, Å (and those of their sites in the perfect crystal)": ["2 Mo at 2.38 (2.31)", "1 Mo at 2.38 (2.49)", "1 Mo at 2.50 (2.72)", "1 Si at 2.50 (1.93)", "2 Si at 2.75 (2.69)", "2 Mo at 2.86 (2.80)"], "largest move of a host atom, Å": 0.61, "distance from the site's middle, Å": 0.9, "swelling of the crystal at a fixed number of sites, Å³, from the stress": 3.1, "Bader charge, e": -0.8}, "search": {"starts": 2, "of which ended in this form": 2}}], "where it sits": {"about": "Each place's energy over the lowest one's, in eV, with any host atom that it replaces returned to the crystal. Vibrations are left out, and this doesn't say how much dissolves. The energies depend on the host's chemical potentials, and are given at the two outer bounds, where one of its own point defects costs nothing. A compound that forms a second phase first can stop an eV or more short of either. A functional is left out if those defects lack it, or if in it they would form by themselves. A place that is lowest at both bounds is lowest at any composition, and otherwise these don't settle it.", "at the bound that is rich in Mo": {"between the sites": {"r²SCAN": 3.64, "PBEsol": 3.49, "RPBE": 3.3}, "on the Si site 8h": {"r²SCAN": 0.0, "PBEsol": 0.0, "RPBE": 0.0}, "on the Si site 4a": {"r²SCAN": 0.87, "PBEsol": 0.71, "RPBE": 0.74}, "bound to a vacancy on the Mo site 16k": {"r²SCAN": 1.26, "PBEsol": 1.29, "RPBE": 1.0}, "bound to a vacancy on the Mo site 4b": {"r²SCAN": 1.2, "PBEsol": 1.15, "RPBE": 0.97}}, "at the bound that is rich in Si": {"between the sites": {"r²SCAN": 3.5, "PBEsol": 3.35, "RPBE": 3.29}, "on the Si site 8h": {"r²SCAN": 1.62, "PBEsol": 1.54, "RPBE": 1.61}, "on the Si site 4a": {"r²SCAN": 2.49, "PBEsol": 2.26, "RPBE": 2.35}, "bound to a vacancy on the Mo site 16k": {"r²SCAN": 0.06, "PBEsol": 0.13, "RPBE": 0.03}, "bound to a vacancy on the Mo site 4b": {"r²SCAN": 0.0, "PBEsol": 0.0, "RPBE": 0.0}}, "halfway between those": {"between the sites": {"r²SCAN": 2.97, "PBEsol": 2.84, "RPBE": 2.81}, "on the Si site 8h": {"r²SCAN": 0.21, "PBEsol": 0.2, "RPBE": 0.32}, "on the Si site 4a": {"r²SCAN": 1.08, "PBEsol": 0.91, "RPBE": 1.06}, "bound to a vacancy on the Mo site 16k": {"r²SCAN": 0.06, "PBEsol": 0.13, "RPBE": 0.03}, "bound to a vacancy on the Mo site 4b": {"r²SCAN": 0.0, "PBEsol": 0.0, "RPBE": 0.0}}}, "series": ["The resistivity of Cl between the sites in conductors for wiring", "The resistivity of foreign atoms between the sites of Mo5Si3", "The resistivity of Cl in place of an atom in conductors for wiring", "The resistivity of foreign atoms on the Si site 8h of Mo5Si3", "The resistivity of foreign atoms on the Si site 4a of Mo5Si3", "The resistivity of foreign atoms on the Mo site 16k of Mo5Si3", "The resistivity of foreign atoms on the Mo site 4b of Mo5Si3"], "structures, in r²SCAN": {"crystal": {"primitive vectors, Å": [[0.0, 0.0, -4.8957], [4.8207, -4.8207, -2.4479], [-4.8207, -4.8207, 2.4479]], "atoms, Å": ["Si 1.6124 -6.4331 -4.8957", "Si -1.6124 -6.4331 -2.4479", "Si 1.6124 -3.2083 -2.4479", "Si -1.6124 -3.2083 0", "Si 0 0 -3.6718", "Si 0 0 -1.2239", "Mo -2.6623 -5.5612 0", "Mo 2.6623 -4.0802 -4.8957", "Mo 0.7405 -7.483 -2.4479", "Mo -0.7405 -2.1584 -2.4479", "Mo 0.7405 -2.1584 -4.8957", "Mo 2.6623 -5.5612 -2.4479", "Mo -2.6623 -4.0802 -2.4479", "Mo -0.7405 -7.483 0", "Mo 0 -4.8207 -3.6718", "Mo 0 -4.8207 -1.2239"], "supercell, in primitive vectors": [[1, -2, 0], [1, 0, 2], [-3, -1, -1]]}, "Cl between the sites": {"place in the crystal, Å": [-1.267, -6.088, 1.248], "nearest atoms, from there": ["Cl 0 0 0", "Si -0.568 -0.568 1.942", "Mo 1.553 1.553 0.009", "Mo -1.561 0.599 -1.464", "Mo 0.599 -1.561 -1.464", "Mo 2.055 -1.412 1.206", "Mo -1.412 2.055 1.206", "Si -1.949 -1.949 -1.24", "Mo 1.257 1.257 2.453", "Mo 1.266 1.266 -2.481", "Si 2.919 -0.338 -1.288", "Si -0.338 2.919 -1.288", "Mo -0.883 -2.904 1.213", "Mo -2.904 -0.883 1.213", "Si -0.353 -0.353 -3.735", "Si 1.281 -3.555 -0.034", "Si -3.555 1.281 -0.034", "Mo -1.469 0.62 3.802", "Mo 0.62 -1.469 3.802", "Mo 0.559 3.957 1.206", "Mo 3.957 0.559 1.206", "Si 2.972 2.972 1.42", "Mo 2.028 -1.42 -3.751", "Mo -1.42 2.028 -3.751", "Si -3.563 1.281 2.435", "Si 1.281 -3.563 2.435", "Si -1.918 -1.918 3.691"]}, "Cl on the Si site 8h": {"place in the crystal, Å": [1.612, -6.433, -4.896], "nearest atoms, from there": ["Cl 0.121 -0.121 0.534", "Mo -1.576 1.576 1.18", "Mo 2.476 -0.529 -0.002", "Mo 0.529 -2.476 -0.002", "Mo -1.59 1.59 -1.237", "Mo -2.433 -1.048 -0.034", "Mo 1.048 2.433 -0.034", "Mo -0.917 -1.045 -2.509", "Mo 1.045 0.917 -2.509", "Mo -0.898 -1.13 2.492", "Mo 1.13 0.898 2.492", "Si 1.559 -1.559 -2.411", "Si 1.616 -1.616 2.576", "Si -1.62 -3.187 -1.232", "Si 3.187 1.62 -1.232", "Si 3.215 1.632 1.223", "Si -1.632 -3.215 1.223", "Si -3.219 -0.015 2.449", "Si 0.015 3.219 2.449", "Si -3.241 0.004 -2.465", "Si -0.004 3.241 -2.465", "Mo -1.597 1.597 3.658", "Mo -1.622 1.622 -3.676", "Mo -4.284 0.868 -0.013", "Mo -0.868 4.284 -0.013", "Si -3.203 3.203 0.017"]}, "Cl on the Si site 4a": {"place in the crystal, Å": [0.0, 0.0, -3.672], "nearest atoms, from there": ["Cl 0 0.004 0", "Si 0 -0.001 -2.581", "Si 0 -0.001 2.581", "Mo 2.17 -0.75 1.242", "Mo 2.17 0.75 -1.242", "Mo -0.75 2.17 -1.242", "Mo -2.17 -0.75 -1.242", "Mo -2.17 0.75 1.242", "Mo -0.75 -2.169 1.242", "Mo 0.75 -2.169 -1.242", "Mo 0.75 2.17 1.242", "Si -1.608 -3.215 -1.229", "Si 1.608 -3.215 1.229", "Si 3.215 -1.608 -1.229", "Si 3.215 1.608 1.229", "Si -3.215 1.608 -1.229", "Si -3.215 -1.608 1.229", "Si 1.609 3.215 -1.229", "Si -1.609 3.215 1.229", "Mo 0.742 2.167 -3.691", "Mo -2.167 0.742 -3.691", "Mo 2.167 0.742 3.691", "Mo -0.742 2.167 3.691", "Mo 2.168 -0.742 -3.692", "Mo -0.742 -2.168 -3.692", "Mo 0.742 -2.168 3.692", "Mo -2.168 -0.742 3.692"]}, "Cl bound to a vacancy on the Mo site 16k": {"place in the crystal, Å": [-2.662, -5.561, 0.0], "nearest atoms, from there": ["Cl 0.755 -0.086 0", "Si -2.059 0.718 -1.212", "Si -2.059 0.718 1.212", "Si -0.553 -2.521 0", "Si 1.059 2.509 0", "Mo 1.996 -2.016 0", "Mo -0.017 1.501 2.556", "Mo -0.017 1.501 -2.556", "Mo 2.638 0.733 1.245", "Mo 2.638 0.733 -1.245", "Si 1.028 -0.897 2.724", "Si 1.028 -0.897 -2.724", "Mo -2.844 -1.409 0", "Mo -1.436 -1.425 2.47", "Mo -1.436 -1.425 -2.47", "Mo -1.39 2.897 0", "Mo 0.5 -3.327 2.425", "Mo 0.5 -3.327 -2.425", "Si -2.164 0.74 -3.678", "Si -2.164 0.74 3.678", "Si 4.291 -0.865 0", "Mo -4.283 1.479 0", "Mo 3.386 -1.934 2.461", "Mo 3.386 -1.934 -2.461", "Mo 2.676 0.755 3.691", "Mo 2.676 0.755 -3.691"]}, "Cl bound to a vacancy on the Mo site 4b": {"place in the crystal, Å": [0.0, -4.821, -3.672], "nearest atoms, from there": ["Cl 0.632 0.632 -0.122", "Mo 0.022 0.022 2.229", "Mo -0.042 -0.042 -2.303", "Si -1.553 -1.553 1.059", "Si -1.701 1.607 -1.216", "Si 1.607 -1.701 -1.216", "Mo 0.739 -2.681 1.201", "Mo -2.681 0.739 1.201", "Mo -2.691 -0.753 -1.235", "Mo -0.753 -2.691 -1.235", "Mo 2.705 0.662 -1.292", "Mo 0.662 2.705 -1.292", "Si 1.773 1.773 1.789", "Mo -0.749 2.718 1.264", "Mo 2.718 -0.749 1.264", "Si 1.588 -1.596 3.599", "Si -1.596 1.588 3.599", "Si 1.586 1.586 -3.636", "Si -1.613 -1.613 -3.637", "Mo -2.653 -0.749 3.649", "Mo -0.749 -2.653 3.649", "Mo 0.743 -2.68 -3.671", "Mo -0.755 2.672 -3.674", "Mo 2.672 -0.755 -3.674", "Mo -2.68 0.743 -3.671", "Si 3.173 3.173 -1.186"]}}, "run_times": ["r²SCAN relaxation of the perfect crystal in our DFT code (16 atoms): 90 s on 8 vCPUs (Intel Xeon).", "r²SCAN relaxations from several starts, without symmetry, in our DFT code, 5 runs (64 to 65 atoms): 967 to 1,580 s each on 16 vCPUs (Intel Xeon, Intel Xeon 6975P-C).", "r²SCAN search for lower electronic states in our DFT code, 5 runs (64 to 65 atoms): 398 to 962 s each on 16 vCPUs (AMD EPYC, AMD EPYC 9755).", "PBEsol stresses of the perfect crystal, for its volume, in our DFT code (16 atoms): 232 s on 8 vCPUs (Intel Xeon).", "PBEsol search for lower electronic states in our DFT code, 5 runs (64 to 65 atoms): 157 to 339 s each on 16 vCPUs (AMD EPYC, Intel Xeon, Intel Xeon 6975P-C).", "RPBE stresses of the perfect crystal, for its volume, in our DFT code (16 atoms): 235 s on 8 vCPUs (Intel Xeon).", "RPBE search for lower electronic states in our DFT code, 5 runs (64 to 65 atoms): 266 to 326 s each on 16 vCPUs (AMD EPYC, Intel Xeon, Intel Xeon 6975P-C).", "r²SCAN relaxation in our DFT code, 5 runs (192 to 193 atoms): 648 to 1,150 s each on 16 vCPUs (AMD EPYC 9755, Intel Xeon, Intel Xeon 6975P-C).", "r²SCAN residual resistivity in our DFT code, in which at least one calculation stopped for want of memory, 5 runs: 176 to 548 s each on 16 vCPUs (AMD EPYC, Intel Xeon, Intel Xeon 6975P-C).", "r²SCAN residual resistivity in our DFT code, 5 runs (192 to 193 atoms): 38 to 78 s each on one H100.", "PBEsol residual resistivity in our DFT code, in which at least one calculation stopped for want of memory, 5 runs: 259 to 720 s each on 16 vCPUs (AMD EPYC, AMD EPYC 9755, Intel Xeon).", "PBEsol residual resistivity in our DFT code, 5 runs (192 to 193 atoms): 34 to 67 s each on one H100.", "RPBE residual resistivity in our DFT code, in which at least one calculation stopped for want of memory, 5 runs: 154 to 328 s each on 16 vCPUs (AMD EPYC, Intel Xeon, Intel Xeon 6975P-C).", "RPBE residual resistivity in our DFT code, 5 runs (192 to 193 atoms): 34 to 62 s each on one H100.", "LAK stresses of the perfect crystal, for its volume, in our DFT code (16 atoms): 221 s on 8 vCPUs (AMD EPYC).", "LAK residual resistivity in our DFT code, in which at least one calculation stopped for want of memory, 5 runs: 89 to 333 s each on 16 vCPUs (AMD EPYC 9755, AMD EPYC 9R45, Intel Xeon).", "LAK residual resistivity in our DFT code, 5 runs (192 to 193 atoms): 40 to 63 s each on one H100.", "r²SCAN residual resistivity in our DFT code, 9 runs (64 to 65 atoms): 182 to 1,880 s each on 16 vCPUs (AMD EPYC, AMD EPYC 9755, AMD EPYC 9R45, Intel Xeon, Intel Xeon 6975P-C).", "r²SCAN single point on the perfect supercell in our DFT code, 2 runs (64 to 192 atoms): 33 to 107 s each on 16 vCPUs (AMD EPYC).", "PBEsol single point on the perfect supercell in our DFT code (192 atoms): 90 s on 16 vCPUs (AMD EPYC).", "RPBE single point on the perfect supercell in our DFT code (192 atoms): 99 s on 16 vCPUs (AMD EPYC).", "r²SCAN stresses of the perfect crystal, for its volume, in our DFT code (16 atoms): 205 s on 8 vCPUs (AMD EPYC).", "r²SCAN relaxation in our DFT code, in which at least one calculation stopped for want of memory: 285 s on 16 vCPUs (AMD EPYC).", "r²SCAN relaxation in our DFT code (192 atoms): 29 s on one H100."]}